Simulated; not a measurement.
{"formula": "Pd13Sn2", "space_group": "P-1", "property": "Mössbauer parameters", "of": {"nucleus": "119Sn"}, "method": {"name": "r²SCAN", "program": "dft", "known_error": "In our tests its isomer shifts missed 27 measured ones by 0.12 mm/s on average, and its splittings were typically a quarter off, and too large for tin(II)."}, "notes": ["The parameters are for atoms at rest. Velocities are for the γ ray of 23.87 keV. The splitting has the sign of eQVzz, for the excited level's tabulated quadrupole moment Q of −132 mb (Stone, IAEA, INDC(NDS)-0833, 2021).", "The isomer shift is against CaSnO₃ or SnO₂, from the density at the nucleus by a straight line that is fitted to the measured shifts of 27 sites. How well it ranks similar crystals hasn't been tested.", "Spin–orbit coupling is left out, which can move the gradients at and beside Sn. In our tests it moved some heavy elements' by next to nothing, and Bi's in Bi₂Se₃ by over half.", "Where the asymmetry is near 1, the signs and Vzz's axis say little."], "structure": {"cell": {"a": 4.821, "b": 6.26, "c": 8.378, "alpha": 102.4, "beta": 106.25, "gamma": 97.78}, "sites": [["Pd", "1a", 0, 0, 0], ["Pd", "2i", -0.0004, 0.0003, 0.3322], ["Pd", "2i", 0.2013, 0.3964, 0.599], ["Pd", "2i", 0.2021, 0.3992, 0.9338], ["Pd", "2i", 0.3985, 0.7993, 0.1999], ["Pd", "2i", 0.3998, 0.8009, 0.8669], ["Pd", "2i", 0.3999, 0.8023, 0.5348], ["Sn", "2i", 0.1978, 0.4006, 0.2656]], "relaxed_in": "r²SCAN", "starting_structure": "a calculated one from the Open Quantum Materials Database"}, "values": {"sites": {"Sn": {"isomer_shift_mm_per_s": 1.4, "quadrupole_splitting_mm_per_s": 0.11, "Vzz_1e21_V_per_m2": 1.11, "asymmetry": 0.99}}}, "ground_state": {"method": "r²SCAN", "program": "dft", "energy_above_hull_meV_per_atom": 0, "magnetic_order": "none"}, "notes_on_the_results": {"notes": ["At Sn the asymmetry is so near 1 that the quadrupole splitting and Vzz have no sign.", "By Löwdin's projections, Sn's valence shell holds 1.30 s and 2.56 p electrons, of which the p orbital along the axis of Vzz holds 0.84 electrons, and the two across it 0.86 each on average. These counts move charge from anions to cations, so they compare only between sites with like neighbours, and to about 0.03 electron. In our tests an imbalance of under 0.2 electron followed the gradient poorly. In a few test crystals an s electron was worth about +3.6 mm/s of shift, and a p electron −0.4."]}, "run_times": {"this_property": ["r²SCAN single point with electric field gradients, 2 runs (15 atoms): 52 s (420 k-points) and 1.7 min (882 k-points) on 16 vCPUs.", "r²SCAN single point (15 atoms, 420 k-points): 93 s on 16 vCPUs (Intel Xeon).", "Together these used 66 vCPU-minutes."]}}